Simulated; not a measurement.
{"formula": "MnVO4", "space_group": "Imma", "property": "refractive index and optical absorption", "method": {"name": "r²SCAN+U by independent particles, moved to HSE06's gap, without excitons, local fields, phonons or spin–orbit coupling", "program": "dft", "known_error": "We have no test on magnets, and in our tests on 54 other crystals with direct gaps over 1.2 eV, it missed the refractive index measured below the gap by 3% on average."}, "notes": ["In a magnet one shift for all transitions is crude, and those within an ion's own shell, which colour many such crystals, are missing.", "The onsets share the error of HSE06's gap. In our tests on 44 magnetic insulators of 3d metals, HSE06 missed the measured gap, mostly an edge of absorption, by 0.7 eV on average, and was usually too wide.", "The remaining notes are on the crystal's structure and ground state.", "In our tests on oxides, the gap in r²SCAN with a U missed measured ones by 0.5 eV on average, and was about as often too wide as too narrow.", "r²SCAN+U can choose the wrong magnetic order, or give one to a crystal that really has none."], "caution": "Some of these results are doubtful; see the notes after them.", "structure": {"cell": {"a": 5.784, "b": 6.201, "c": 7.059}, "sites": [["Mn", "4c", 0.25, 0.25, 0.25], ["V", "4e", 0, 0.25, 0.7086], ["O", "8h", 0, 0.0487, 0.2395], ["O", "8i", 0.2338, 0.25, 0.5681]], "relaxed_in": "r²SCAN+U (U = 1.7 eV on Mn and 1 eV on V)", "starting_structure": "a calculated one from the Materials Project"}, "values": {"refractive_index_at_long_wavelengths": 2.44, "electronic_permittivity": 5.93, "refractive_index_at_589_nm": 2.58, "refractive_index_at_589_nm_by_polarisation": {"along a": 2.82, "along b": 2.61, "along c": 2.3}, "birefringence_at_long_wavelengths": 0.47, "birefringence_at_589_nm": 0.513, "abbe_number": 12, "onset_of_direct_absorption_at_1_per_μm_eV": 3.04, "onset_above_band_gap_eV": 0.23, "onset_of_direct_absorption_at_10_per_μm_eV": 3.4, "direct_absorption_at_589_nm_per_μm": 0, "efficiency_of_an_ideal_solar_cell_0.5_μm_thick_by_direct_absorption_percent": 3.7}, "ground_state": {"method": "r²SCAN+U", "program": "dft", "energy_above_hull_meV_per_atom": 5, "magnetic_order": "antiferromagnetic"}, "notes_on_the_results": {"notes": ["Every transition is moved up by 1.26 eV, which makes the least direct gap 3.02 eV, as in HSE06. The band gap in HSE06 is 2.82 eV, and without phonons nothing is absorbed between the two.", "The transition across r²SCAN+U's least direct gap is weak: its Kane energy 2|p|²/m is 0.03 eV, as a mean over polarisations (0.00 along a, 0.09 along b and 0.00 along c). No transition at that point up to 3.0 eV higher has a mean Kane energy of 1 eV.", "Some polarisation reaches 1 per μm at 3.02 eV, and at 3.20 eV all of them do, a spread of 0.18 eV. By axis, it is first reached at 3.19 eV along a, 3.02 eV along b and 3.20 eV along c.", "Up to 10 eV, the mean ε₂, smoothed, has peaks of 8.5 at 4.7 eV, 7.5 at 6.4 eV and 6.7 at 8.8 eV.", "Sunlight (AM1.5G) offers 3.0 mA/cm² above the band gap of 2.82 eV, of which a film 500 nm thick on a mirror, with no reflection at its front, absorbs 1.6 by direct transitions. With only the radiative loss of a perfect absorber with that gap, a film's efficiency would be 3.7%.", "The order of its spins splits polarisations that the given structure makes alike, so the spread of the onsets is unsure, and the birefringence may owe something to that order."]}, "run_times": {"this_property": ["HSE06 single point with band energies (24 atoms, 30 k-points, bands at 6 k-points, spin-polarised): 67 s on 16 vCPUs (Intel Xeon).", "r²SCAN+U single point with independent-particle optics, 2 runs (24 atoms, 144 k-points, spin-polarised): 41 s (1 k-point for the optics, 72 empty bands) and 18 min (101 empty bands) on 16 vCPUs (AMD EPYC).", "Together these used 5.3 vCPU-hours."]}}